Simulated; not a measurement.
{"formula": "Ti2FeCu", "space_group": "Fm-3m", "property": "relaxed structure and formation energy", "method": {"name": "r²SCAN", "program": "dft", "known_error": "On magnetic metals in our tests, it missed measured formation enthalpies by 0.08 eV per atom and volumes by 2% on average. Its competing phases and elements may have used any of our builds. Put on one zero, their energies agreed within 0.13 meV per atom in nine of ten, but about one magnetic run in fifty ended in another state."}, "notes": ["A learned potential took the relaxation's first steps, and DFT finished it. No distortion of lower symmetry was looked for, except any that an order of spins or orbitals brings, so the crystal may be unstable against one.", "The hull is built from a list of measured and predicted phases of these elements, in the same method. Most of those were relaxed by a learned potential and then loosely by DFT, which in a few left the potential's cell as it was.", "In our tests the cohesive energies of 22 transition metals missed by 0.4 eV per atom on average, and a compound carries its elements' errors in proportion.", "The states at the Fermi level are averaged over about 0.1 eV.", "The formation energy is relative to ω-Ti (lower in r²SCAN than its usual form), ferromagnetic bcc Fe and fcc Cu.", "r²SCAN puts the magnetic metals Cr, Fe and Co too low in energy beside many of their compounds, so one that has been made can seem unstable, most of all where that element is among its competing phases. In our tests, the formation energies of CoSb, Co₂P, Zr₂Co, HfCo₂, FeGe, FeSi and Cr₃Si lay about 0.1 to 0.2 eV per atom above measured ones, but those of Pt's alloys with Cr or Fe (CrPt₃, FePt, FePt₃ and Fe₃Pt) lay about as far below.", "r²SCAN can give a metal moments that are too large, or that the real one lacks, and can choose the wrong order."], "values": {"formation_energy_eV_per_atom": -0.132, "energy_above_hull_meV_per_atom": 53, "cohesive_energy_eV_per_atom": 4.61, "band_gap_eV": 0.0, "states_at_fermi_level_per_eV_per_atom": 0.7, "unenhanced_sommerfeld_coefficient_mJ_per_K2_per_mol_of_atoms": 1.65, "density_g_per_cm3": 6.43, "volume_Å3_per_atom": 13.88, "magnetic_order": "ferrimagnetic", "kind_of_order_is_decided_in_this_method": true, "net_moment_μB_per_formula_unit": 0.39, "dimensions_of_bonding": 3, "is_polar": false, "nearest_neighbours_Å": {"Ti–Cu": 2.62, "Ti–Fe": 2.62}, "neighbours": {"Ti": "4 Cu at 2.62 Å, 4 Fe at 2.62 Å and 6 Ti at 3.03 Å", "Fe": "8 Ti at 2.62 Å and 6 Cu at 3.03 Å", "Cu": "8 Ti at 2.62 Å and 6 Fe at 3.03 Å"}, "lowest_mixture_of_other_formulas": [{"formula": "TiCu", "space_group": "P4/nmm", "share_of_atoms": 0.5, "formation_energy_eV_per_atom": -0.143, "structure_is_from": "the Materials Project"}, {"formula": "TiFe", "space_group": "Pm-3m", "share_of_atoms": 0.5, "formation_energy_eV_per_atom": -0.228, "structure_is_from": "the Materials Project"}], "energy_above_that_mixture_meV_per_atom": 53}, "structure": {"cell": {"a": 6.056}, "sites": [["Ti", "8c", 0.25, 0.25, 0.25], ["Fe", "4a", 0, 0, 0], ["Cu", "4b", 0.5, 0.5, 0.5]], "relaxed_in": "r²SCAN", "before_relaxation": {"source": "a calculated one from the Alexandria database", "space_group": "Fm-3m", "cell": {"a": 6.028}, "sites": [["Ti", "8c", 0.25, 0.25, 0.25], ["Fe", "4a", 0, 0, 0], ["Cu", "4b", 0.5, 0.5, 0.5]]}}, "notes_on_the_results": {"notes": ["Another structure of this formula, one from the Materials Project in space group P4/mmm, lies 23 meV per atom below the crystal. That structure has a formation energy of −0.155 eV per atom and 13.9 Å³ per atom, and is listed with 4 atoms in its primitive cell. On its own mesh of k-points, that structure's gap is zero in r²SCAN."]}, "run_times": {"relaxation_and_ground_state": ["The learned potential PET-OMat, first guess at the structure, which DFT may not use (4 atoms): 8 s on 4 vCPUs (AMD EPYC).", "r²SCAN single point, 3 runs (4 atoms, spin-polarised): from 6 s (6×6×6 k-mesh) to 13 s (1,024 k-points, light settings) on 4 vCPUs (AMD EPYC), summing to 29 s.", "r²SCAN relaxation (4 atoms, 9×9×9 k-mesh, spin-polarised, 6 steps): 13 s on 4 vCPUs (AMD EPYC).", "r²SCAN relaxation (4 atoms, 16×16×16 k-mesh, spin-polarised, 5 steps): 9 s on 16 vCPUs (AMD EPYC).", "r²SCAN single point, 13 runs (light settings): from 5 s (4 atoms, 9×9×9 k-mesh) to 29 s (8 atoms, 512 k-points, spin-polarised) on 4 vCPUs (AMD EPYC), summing to 3.1 min.", "r²SCAN single point with band energies (4 atoms, 16×16×16 k-mesh, bands at 132 k-points, spin-polarised): 17 s on 4 vCPUs (AMD EPYC).", "Together these used 19 vCPU-minutes."]}}